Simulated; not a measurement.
{"title": "Infrared bands before and after a step. H₂O(g) → OH* + H*, at the two atoms of one dimer (bare Si and bare Si) on Si(001)-2×1", "sort": "dissociative adsorption", "process": "epitaxy on Si from the vapour, or its doping, pretreatment or contamination", "equation": "H₂O(g) → OH* + H*", "surface": "Si(001)-2×1: rows of dimers, eight to a cell. It is clean. The site is the two atoms of one dimer (Si and Si), which are bare. In the equation, * marks a group on the surface.", "molecules": ["water"], "series": [{"series": "dissociative adsorption, as the reaction changes (crystal: Si; face: (001)-2×1; cover of the other sites: none; at the two atoms of one dimer (bare Si and bare Si))", "what_changes": "the reaction", "here": "H₂O(g) → OH* + H*"}, {"series": "dissociative adsorption, as the crystal changes (reaction: H₂O(g) → OH* + H*; face: (001)-2×1; cover of the other sites: none; site: the two atoms of one dimer)", "what_changes": "the crystal", "here": "Si, at the two atoms of one dimer (bare Si and bare Si)"}, {"series": "dissociative adsorption, as the face changes (reaction: H₂O(g) → OH* + H*; crystal: Si; cover of the other sites: none)", "what_changes": "the face", "here": "(001)-2×1, at the two atoms of one dimer (bare Si and bare Si)"}, {"series": "dissociative adsorption, as the cover of the other sites changes (reaction: H₂O(g) → OH* + H*; crystal: Si; face: (001)-2×1; at the two atoms of one dimer (bare Si and bare Si))", "what_changes": "the cover of the other sites", "here": "none"}, {"series": "dissociative adsorption, as the site changes (reaction: H₂O(g) → OH* + H*; crystal: Si; face: (001)-2×1; cover of the other sites: none)", "what_changes": "the site", "here": "at the two atoms of one dimer (bare Si and bare Si)"}, {"series": "dissociative adsorption, as the site's atoms change (reaction: H₂O(g) → OH* + H*; crystal: Si; face: (001)-2×1; cover of the other sites: none; site: the two atoms of one dimer)", "what_changes": "the site's atoms", "here": "at the two atoms of one dimer (bare Si and bare Si)"}], "method": {"structures": "The slab has 7 atomic layers, and was built at the bulk's r²SCAN+rVV10 lattice constants. Its lowest two layers are held, as is the underside's ending of H. The top's reconstruction and cover were chosen, and weren't tested against others. A learned potential (or in a few steps a rule) proposed the step's product, and r²SCAN+rVV10 in our DFT code relaxed it and the surface before the step. Lower forms may exist. The periodic cell is 15.37 by 15.37 Å at 90°, with about 10 Å of vacuum along z. For this record each method relaxed all but the 64 held atoms again, in that same cell, by our quasi-Newton optimiser on VASP's forces, to 0.015 eV/Å unless a doubt says otherwise.", "dft": "Plane-wave PAW DFT in VASP 6.6.1, with a cutoff of 520 eV, the single k-point (0.25, 0.25), Gaussian smearing of 0.02 eV, a dipole correction, and no spin unless a note says so. A value is r²SCAN+rVV10's unless it names another method.", "vibrations": "Each method's force constants are from central differences of its forces, at ±0.03 Å, or ±0.015 Å for an H on C, N, O, F or another H. Only the atoms whose positions are listed move: the added and the reacting groups, some other groups whose bond to H the step stretches, shortens or turns, and some of the atoms that hold them. The others are held in place, and atoms that a translation of the slab relates share their constants.", "bands": "A band gathers nearby modes with one assignment, and gives their summed intensity and their mean wavenumber, weighted by the intensities of r²SCAN+rVV10's modes. Another method's modes, and those with every moving H replaced by D, are matched by overlap, and left out where that is poor. Modes under 300 cm⁻¹ aren't given, nor the slab's own, nor most that are dark because like groups move out of phase. A band's coupling is the kinetic energy that the held neighbours would have as free masses, as a share of its own. It's stated from 4%, where the band is less sure, and the band is left out from 8%, or from 30% for a ligand's own motion. Some that are given still lie among the slab's own phonons, and would mix with them.", "assignments": "Our code makes the assignments, by each bond's share of the potential energy and the bends' kinetic energies. Shares are rough for bends, and for bonds in a ring or a bridge, so a name with a share under half is unsure too. “On” lists a group's bonded neighbours, and a dash says nothing of a bond's order. A force constant is the Cartesian one between the bond's two atoms, along the bond, and not a valence one.", "intensities": "An intensity is the usual double-harmonic one, per mole of cells, for only the named directions of the field. The normal one is from the slope of the whole cell's dipole, so it includes the slab's screening, and is that for a field in the vacuum. That slope is found from the forces in fields of ±0.1 V/Å. The in-plane one sums both directions, from PBEsol's Born charges by perturbation theory, with no dipole correction. These are rough on so few k-points, and what their sum misses zero by is taken off the slab's own heavy atoms. ", "anharmonicity": "“With anharmonicity” is an estimate for stretches of H, which takes each bond as a Morse oscillator whose exponent is from DFT's forces at ±0.06 Å, with one exponent for all of a carbon's H. It's rough for hydrogen-bonded groups."}, "known_errors": ["Against 31 measured bands of groups on semiconductors, r²SCAN+rVV10's wavenumbers (with anharmonicity for stretches of H, and otherwise harmonic) are a median 0.6% off, or 12 cm⁻¹, with 12 too high. 30 are within 6%, and the worst is 7% off. Of 23 differences of 20 cm⁻¹ or more between like bands, 23 have the right sign, and their median error is 30%. That passed our marks, which were a median of 2.5%, nine in ten within 6%, four signs in five, and differences to 50%.", "Intensities weren't checked on surfaces. In 21 measured bands of 8 small gases, r²SCAN+rVV10's are a median 18% off, and lie between 0.7 and 1.6 times the measured ones, which are themselves unsure by 10 to 20%.", "On 10 structures, letting one more shell of atoms move moved the bands above 1200 cm⁻¹ by a median of under 0.1% (at most 0.9%), and moved or split the lower ones by a median 0.7% (at most 7.4%). The former's intensities of over 10 km/mol changed by a median of under 1% (at most 87%).", "On 10 structures, a cutoff of 800 eV with finer grids (or on a metal a finer k-mesh and semicore shells) moved the bands above 1200 cm⁻¹ by a median 0.4% (at most 0.9%), and moved or split the lower ones by a median 0.2% (at most 2.1%). The former's intensities of over 10 km/mol changed by a median 3% (at most 25%).", "Wavenumbers are unscaled, and are for this one structure at rest, with its periodic images moving in phase. Overtones, Fermi resonances, line widths, temperature, other conformers and sites, and coupling to groups that are held are all left out."], "after_the_step": {"moving_atoms": "Si₂H₂O", "modes_given": "6 of 15", "bands": [{"assignment": "O–H stretch of OH on Si", "at": "O145", "modes": 1, "harmonic_per_cm": {"r²SCAN+rVV10": 3795, "rev-vdW-DF2": 3661, "PBEsol": 3684}, "with_anharmonicity_per_cm": 3605, "harmonic_with_D_per_cm": 2763, "normal_intensity_km_per_mol": {"r²SCAN+rVV10": 15, "rev-vdW-DF2": 12, "PBEsol": 13}, "in_plane_intensity_km_per_mol": {"PBEsol": 96}, "bond_Å": {"r²SCAN+rVV10": 0.962, "rev-vdW-DF2": 0.973, "PBEsol": 0.973}, "force_constant_eV_per_Å2": 49.6}, {"assignment": "Si–H stretch of SiH on three Si", "at": "Si11", "modes": 1, "harmonic_per_cm": {"r²SCAN+rVV10": 2161, "rev-vdW-DF2": 2084, "PBEsol": 2096}, "with_anharmonicity_per_cm": 2080, "harmonic_with_D_per_cm": 1555, "normal_intensity_km_per_mol": {"r²SCAN+rVV10": 16, "rev-vdW-DF2": 16, "PBEsol": 12}, "in_plane_intensity_km_per_mol": {"PBEsol": 24}, "bond_Å": {"r²SCAN+rVV10": 1.492, "rev-vdW-DF2": 1.505, "PBEsol": 1.506}, "force_constant_eV_per_Å2": 16.2}, {"assignment": "Si–O stretch of OH on Si", "at": "O145", "share_percent": 59, "mixed_with": "motion of the slab's own bonds (22%); bend of OH on Si (19%)", "modes": 1, "harmonic_per_cm": {"r²SCAN+rVV10": 883, "rev-vdW-DF2": 856, "PBEsol": 860}, "harmonic_with_D_per_cm": 843, "normal_intensity_km_per_mol": {"r²SCAN+rVV10": 0.3, "rev-vdW-DF2": 5.6, "PBEsol": 1.1}, "in_plane_intensity_km_per_mol": {"PBEsol": 110}, "bond_Å": {"r²SCAN+rVV10": 1.656, "rev-vdW-DF2": 1.675, "PBEsol": 1.667}, "force_constant_eV_per_Å2": 24.7}, {"assignment": "bend of OH on Si", "at": "O145", "share_percent": 48, "mixed_with": "Si–O stretch of OH on Si (39%)", "modes": 1, "harmonic_per_cm": {"r²SCAN+rVV10": 797, "rev-vdW-DF2": 773, "PBEsol": 777}, "harmonic_with_D_per_cm": 625, "normal_intensity_km_per_mol": {"r²SCAN+rVV10": 85, "rev-vdW-DF2": 72, "PBEsol": 81}, "in_plane_intensity_km_per_mol": {"PBEsol": 190}}, {"assignment": "bend of SiH on three Si", "at": "Si11", "modes": 2, "harmonic_per_cm": {"r²SCAN+rVV10": 617, "rev-vdW-DF2": 592, "PBEsol": 584}, "range_per_cm": [594, 620], "harmonic_with_D_per_cm": 456, "normal_intensity_km_per_mol": {"r²SCAN+rVV10": 0.6, "rev-vdW-DF2": 0.7, "PBEsol": 0.5}, "in_plane_intensity_km_per_mol": {"PBEsol": 790}}], "agreement": "rev-vdW-DF2's wavenumbers lie a mean 3.4% below r²SCAN+rVV10's, and it agrees on the order of 2 of 2 pairs of bands 20 to 200 cm⁻¹ apart. PBEsol's wavenumbers lie a mean 3.3% below r²SCAN+rVV10's, and it agrees on the order of 2 of 2 pairs of bands 20 to 200 cm⁻¹ apart.", "positions_Å": "Si11 8.47 7.69 13.75; Si12 10.90 7.69 13.73; O145 11.54 7.64 15.26; H146 7.91 7.70 15.13; H147 11.58 8.48 15.74"}, "difference_spectrum": {"about": "r²SCAN+rVV10's harmonic spectrum of the moving groups alone, after the step less before, for a field along the normal, with Gaussian lines 20 cm⁻¹ wide at half height. These are its largest peaks above 950 cm⁻¹ that come from the bands given, each as the km/mol of one line of the same height. A band that only shifts makes a loss beside a gain, though one of the two can be too low or too weak to be listed. Gases aren't included. Nor are any groups that were held, whose intensities can change by as much or more, as an adsorbate screens or turns them.", "peaks": [{"per_cm": 3795, "gain": 15, "mostly": "O–H stretch of OH on Si"}, {"per_cm": 2161, "gain": 16, "mostly": "Si–H stretch of SiH on three Si"}]}, "notes": ["No bands were calculated before the step, where the reacting site has only bare atoms."], "run_times": ["r²SCAN+rVV10 relaxation in VASP, after a rough warm-up in PBEsol (147 atoms): 976 s on 32 vCPUs (AMD EPYC).", "r²SCAN+rVV10 force constants and dipole derivatives by finite differences in VASP, after a rough warm-up in PBEsol, 2 runs (147 atoms): 2,996 to 6,137 s each on 32 vCPUs (AMD EPYC).", "r²SCAN+rVV10 forces in two fields along the normal in VASP, after a rough warm-up in PBEsol (147 atoms): 1,302 s on 32 vCPUs (Intel Xeon).", "rev-vdW-DF2 relaxation in VASP, after a rough warm-up in PBEsol (147 atoms): 1,420 s on 16 vCPUs (Intel Xeon).", "rev-vdW-DF2 force constants and dipole derivatives by finite differences in VASP, after a rough warm-up in PBEsol (147 atoms): 12,314 s on 16 vCPUs (Intel Xeon).", "rev-vdW-DF2 forces in two fields along the normal in VASP, after a rough warm-up in PBEsol (147 atoms): 1,801 s on 16 vCPUs (AMD EPYC).", "PBEsol relaxation in VASP, after a rough warm-up in PBEsol (147 atoms): 882 s on 16 vCPUs (AMD EPYC).", "PBEsol force constants and dipole derivatives by finite differences in VASP, after a rough warm-up in PBEsol (147 atoms): 5,673 s on 16 vCPUs (AMD EPYC).", "PBEsol Born charges by perturbation theory in VASP, after a rough warm-up in PBEsol (147 atoms): 2,114 s on 16 vCPUs (AMD EPYC).", "PBEsol forces in two fields along the normal in VASP, after a rough warm-up in PBEsol (147 atoms): 690 s on 16 vCPUs (Intel Xeon)."]}